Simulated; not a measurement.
{"formula": "BiMg2IrO8", "space_group": "Cmmm", "property": "plasma frequency and Fermi velocity", "method": {"name": "r²SCAN", "program": "The DFT code and BoltzTraP2 26.3.1", "known_error": "In our tests on 28 metals, its plasma frequencies missed the measured ones by 13% in the median and were mostly too high, most of all in the magnets Fe and FeSn, at 1.7 and 2.6 times the measured."}, "notes": ["BoltzTraP2 interpolated the bands from 616 irreducible k-points. The sums over the Fermi surface are at 300 K, without spin–orbit coupling. The plasma frequency is Drude's, unscreened. All electrons are taken to have one mean free path λ, which isn't calculated. Correlations that make electrons heavier are left out."], "caution": "Some of these results are doubtful; see the notes after them.", "structure": {"cell": {"a": 6.496, "b": 6.665, "c": 6.417}, "sites": [["Bi", "2a", 0, 0, 0], ["Mg", "4l", 0, 0.5, 0.2494], ["Ir", "2d", 0, 0, 0.5], ["O", "4g", 0.3101, 0, 0], ["O", "4h", 0.2791, 0, 0.5], ["O", "8n", 0, 0.1932, 0.2766]], "relaxed_in": "r²SCAN", "starting_structure": "a calculated one from the Alexandria database"}, "values": {"plasma_frequency_eV": 0.91, "rms_fermi_velocity_1e5_m_per_s": 1.54, "resistivity_times_mean_free_path_1e-16_ohm_m2": 97.0, "lowest_plasma_frequency_eV": 0.73, "highest_plasma_frequency_eV": 0.99, "resistivity_times_mean_free_path_along_best_axis_1e-16_ohm_m2": 80.9, "resistivity_times_mean_free_path_along_worst_axis_1e-16_ohm_m2": 151}, "ground_state": {"method": "r²SCAN", "program": "dft", "energy_above_hull_meV_per_atom": 62, "magnetic_order": "none"}, "notes_on_the_results": {"notes": ["The plasma frequency is 0.99 eV along a, 0.97 along c and 0.73 along b, with a root mean square of 0.91. On their own k-mesh, these sums have 0.15 states per eV and atom at the Fermi level.", "The resistivity times λ is 80.9 × 10⁻¹⁶ Ω m² along c, 83.5 along a and 151 along b, with a harmonic mean of 97.0.", "In this method it has few carriers, whose number rests on a slight overlap of the bands, so these figures are only rough.", "The remaining notes are on the crystal's structure and ground state.", "The ground state's bands, in r²SCAN, touch or overlap only slightly, and that functional can close a real gap."]}, "run_times": {"this_property": ["r²SCAN single point with band energies, 5 runs (12 atoms, 288 k-points): from 10 s (bands at 616 k-points) to 18 s (bands at 320 k-points) on 16 vCPUs (AMD EPYC), summing to 67 s.", "BoltzTraP2, band interpolation and Boltzmann transport, 3 runs (12 atoms, 3 bands): from 4 s (93 irreducible k-points) to 4 s (616 irreducible k-points) on 4 vCPUs (Intel Xeon), summing to 12 s.", "Together these used 19 vCPU-minutes."]}}